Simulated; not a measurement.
{"series": "cyclo[CCCH2CHCHCHCHCH]* → cyclo[CCCH2CCHCHCHCH]* + H*, on the clean faces of conductors", "what_changes": "the face", "about": "These values are gathered from the members' own records, and the series may have further members that aren't given here. A pair of members is compared in the methods that have both. The methods disagree on it if two put it in opposite orders, each by more than any stated margin, and it's otherwise too close to tell if one is within that margin. Signs are counted likewise. A percentage is null where the mean size is within the margin. Agreement between methods doesn't show that they're right.", "quantities": [{"quantity": "the reaction's energy, in eV", "methods_and_checks": ["Plane-wave PAW DFT. rev-vdW-DF2 made the structures and vibrations, from starts that learned potentials proposed, and r²SCAN+rVV10, optB88-vdW and RPBE are single points on those structures. optB88-vdW is close kin to rev-vdW-DF2, so their agreement shows little, and RPBE has no dispersion, so it binds large fragments too weakly. A star marks what is adsorbed. Each fragment is alone in its cell on a clean face, where a film that grows is crowded and rough. Energies are electronic, with no zero-point energy unless they say so. Against 9 binding energies of H, O and small molecules on Ru, Rh and Ir, derived from measurements, the mean absolute error was 0.33 eV (29% of the mean size) in rev-vdW-DF2, 0.49 (43%) in r²SCAN+rVV10, 0.33 (29%) in optB88-vdW and 0.29 (25%) in RPBE. In rev-vdW-DF2, all of them were too strong. RPBE's error is mostly that of NH₃ and two alkanes, which it binds too weakly or not at all. In rev-vdW-DF2, 7 differences between them of over 0.2 eV (0.61 on average) were 25% off, and 100% had the right sign. So rev-vdW-DF2 missed our pass mark (0.2 eV and 25%, with differences under 50% off and 85% right in sign). Trends between faces are barely tested. No measured case had a halogen, a precursor or a large ligand, or was on Mo or a compound."], "members": [{"member": "IrAl(110)", "rev-vdW-DF2": 0.73, "r²SCAN+rVV10": 0.68, "optB88-vdW": 0.8, "RPBE": 0.74}, {"member": "θ-CuAl₂(101)", "rev-vdW-DF2": 0.86, "r²SCAN+rVV10": 0.75, "optB88-vdW": 0.88, "RPBE": 0.87}], "agreement": {"margin": 0.05, "all methods but RPBE": {"on_each_member's_sign": {"agree": 2, "disagree": 0}, "on_each_pair's_order": {"agree": 1, "disagree": 0}}, "all methods": {"on_each_member's_sign": {"agree": 2, "disagree": 0}, "on_each_pair's_order": {"agree": 1, "disagree": 0}}, "r²SCAN+rVV10 against rev-vdW-DF2": {"on_each_member's_sign": {"agree": 2, "disagree": 0}, "on_each_pair's_order": {"agree": 1, "disagree": 0}, "mean_difference": -0.08, "mean_absolute_difference_as_percent_of_the_mean_size": 10.1, "mean_absolute_difference_in_changes_between_members_as_percent_of_their_mean_size": 46.2}, "optB88-vdW against rev-vdW-DF2": {"on_each_member's_sign": {"agree": 2, "disagree": 0}, "on_each_pair's_order": {"agree": 1, "disagree": 0}, "mean_difference": 0.045, "mean_absolute_difference_as_percent_of_the_mean_size": 5.7, "mean_absolute_difference_in_changes_between_members_as_percent_of_their_mean_size": 38.5}, "RPBE against rev-vdW-DF2": {"on_each_member's_sign": {"agree": 2, "disagree": 0}, "on_each_pair's_order": {"agree": 1, "disagree": 0}, "mean_difference": 0.01, "mean_absolute_difference_as_percent_of_the_mean_size": 1.3, "mean_absolute_difference_in_changes_between_members_as_percent_of_their_mean_size": 0.0}}}, {"quantity": "the barrier, as the rise from the reactants to the highest of them, the top and the products, in eV", "methods_and_checks": ["Plane-wave PAW DFT. rev-vdW-DF2 made the structures and vibrations, from starts that learned potentials proposed, and r²SCAN+rVV10, optB88-vdW and RPBE are single points on those structures. optB88-vdW is close kin to rev-vdW-DF2, so their agreement shows little, and RPBE has no dispersion, so it binds large fragments too weakly. A star marks what is adsorbed. Each fragment is alone in its cell on a clean face, where a film that grows is crowded and rough. Energies are electronic, with no zero-point energy unless they say so. Against 15 barriers of small molecules on Ru, Rh, Ir and NiAl, derived from measurements (three are those of functionals that match molecular beams, one of them RPBE), the mean absolute error was 0.41 eV (46% of the mean size) in rev-vdW-DF2, 0.50 (55%) in r²SCAN+rVV10, 0.35 (39%) in optB88-vdW and 0.16 (18%) in RPBE. On average rev-vdW-DF2 put the 7 from the gas 0.56 eV (77%) too low, the 5 splittings on the surface 0.29 eV (31%) too low and the 3 recombinations 0.28 eV (22%) too high. In rev-vdW-DF2, 29 differences between them of over 0.2 eV (0.87 on average) were 58% off, and 86% had the right sign. So rev-vdW-DF2 missed our pass mark (0.2 eV and 25%, with differences under 50% off and 85% right in sign). RPBE met it. Trends between faces are barely tested. No measured case had a halogen, a precursor or a large ligand, or was on Mo or a silicide."], "members": [{"member": "IrAl(110)", "rev-vdW-DF2": 1.35, "r²SCAN+rVV10": 1.23, "optB88-vdW": 1.52, "RPBE": 1.5}, {"member": "θ-CuAl₂(101)", "rev-vdW-DF2": 1.71, "r²SCAN+rVV10": 1.75, "optB88-vdW": 1.74, "RPBE": 1.72}], "agreement": {"margin": 0.05, "all methods but RPBE": {"on_each_member's_sign": {"agree": 2, "disagree": 0}, "on_each_pair's_order": {"agree": 1, "disagree": 0}}, "all methods": {"on_each_member's_sign": {"agree": 2, "disagree": 0}, "on_each_pair's_order": {"agree": 1, "disagree": 0}}, "r²SCAN+rVV10 against rev-vdW-DF2": {"on_each_member's_sign": {"agree": 2, "disagree": 0}, "on_each_pair's_order": {"agree": 1, "disagree": 0}, "mean_difference": -0.04, "mean_absolute_difference_as_percent_of_the_mean_size": 5.2, "mean_absolute_difference_in_changes_between_members_as_percent_of_their_mean_size": 44.4}, "optB88-vdW against rev-vdW-DF2": {"on_each_member's_sign": {"agree": 2, "disagree": 0}, "on_each_pair's_order": {"agree": 1, "disagree": 0}, "mean_difference": 0.1, "mean_absolute_difference_as_percent_of_the_mean_size": 6.5, "mean_absolute_difference_in_changes_between_members_as_percent_of_their_mean_size": 38.9}, "RPBE against rev-vdW-DF2": {"on_each_member's_sign": {"agree": 2, "disagree": 0}, "on_each_pair's_order": {"agree": 1, "disagree": 0}, "mean_difference": 0.08, "mean_absolute_difference_as_percent_of_the_mean_size": 5.2, "mean_absolute_difference_in_changes_between_members_as_percent_of_their_mean_size": 38.9}}}]}